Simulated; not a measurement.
{"formula": "CdZn4Te4Se", "space_group": "Imm2", "property": "point defect", "of": {"defect": "N on Te's site", "site": ["Te", "4d", 0, 0.3027, 0.2844]}, "method": {"name": "DD-RSH-CAM supercell at one k-point, with the atoms held where r²SCAN+rVV10 left them after a search in PBEsol, and corrected for its size", "program": "VASP 6.6.1, with our DFT code for the band gap and the permittivities, and pydefect 0.10.1 for the correction", "known_error": "Four deep acceptors' levels were 0.4 to 1.2 eV deeper than measured."}, "notes": ["Charges from +1 to −1 were calculated, in a supercell of 50 atoms whose images lie 10.5 Å apart. There, at one mean-value k-point, away from Γ, VASP relaxed nine defect structures with PBEsol, and then, with r²SCAN+rVV10, the best at each charge that the defect held. A relaxation stops, often at its first step in the second functional, once it is predicted to gain under 4 meV more in the first or 8 meV in the second, and that gain is counted. One that runs out of steps may have up to 50 meV left. The size correction (after Kumagai and Oba) uses a static permittivity of 10.3. Of two sites it is on the one that is lowest at a charge of −1, by 0.05 eV in PBEsol. Its other charges were started only there, and on another site its levels may differ.", "Only the nearest neighbours are listed, so longer bonds may be left out.", "A shallow level's depth isn't the hybrid's own, since the model takes its mass and permittivity from the study in r²SCAN.", "The remaining notes are on the crystal's structure and ground state.", "The gap in r²SCAN+rVV10 is typically 20 to 30% too narrow, by our tests.", "With spin–orbit coupling a gap in r²SCAN+rVV10 is usually too narrow, so it needn't be nearer the real one than the gap without."], "caution": "Some of these results are doubtful; see the notes after them.", "values": {"host_band_gap_eV": 2.48, "stable_charges": [0, -1], "transition_levels": [{"charges": "0/-1", "above_valence_band_eV": 0.04, "below_conduction_band_eV": 2.44, "kind": "shallow acceptor"}]}, "structure": {"cell": {"a": 4.304, "b": 21.417, "c": 6.097}, "sites": [["Cd", "2a", 0, 0, 0], ["Zn", "4d", 0, 0.2029, 0.0334], ["Zn", "4d", 0, 0.4032, 0.0313], ["Te", "4d", 0, 0.1029, 0.2845], ["Te", "4d", 0, 0.3027, 0.2844], ["Se", "2b", 0, 0.5, 0.2459]], "relaxed_in": "r²SCAN+rVV10", "starting_structure": "a calculated one, made by putting other elements into a structure from the Materials Project or the Crystallography Open Database and relaxing it with the learned potential PET-OMat"}, "ground_state": {"method": "r²SCAN+rVV10", "program": "our DFT code", "energy_above_hull_meV_per_atom": 13, "magnetic_order": "none"}, "notes_on_the_results": {"notes": ["VASP then ran DD-RSH-CAM on two of the defect's structures and on the perfect cell, with the atoms held. Those are the states that were stable in r²SCAN or might become so, and the hybrid hasn't tested any other charge. The valence-band top is the perfect cell's highest level, moved by r²SCAN's step from its k-point to the true top, and the gap of 2.5 eV is DD-RSH-CAM's by our DFT code. These values leave out spin–orbit coupling, which narrows the ground state's gap by 0.23 eV. DD-RSH-CAM's share of exact exchange falls from 100% at short range to 13% at long range, which is the inverse of the crystal's electronic permittivity, and is half way between at 0.4 Å.", "As the Fermi level rises through the gap, the defect's charge goes from 0 to −1. (0/−1) is shallow: no deeper state of its hole was found, and a hydrogen-like model with a calculated band mass of 0.35 free-electron masses binds it by roughly 0.045 eV. No positive state was found to be stable in the gap.", "Counting from the valence-band top, the study from r²SCAN+rVV10's energies, in HSE06's gap of 2.0 eV, has (0/−1) shallow, about 0.045 eV from the valence-band top by a hydrogen-like model.", "At a charge of −1, it has 4 Zn at 1.98 Å, where Te had 4 Zn at 2.64 Å.", "In DD-RSH-CAM some of the charge is in a band at a charge of 0, so that state is left out.", "These further numbers aren't settled. A state at a charge of 0 isn't counted, since some of the charge is in a band. If it is counted, then by DD-RSH-CAM's own states, at 0 and −1, (0/−1) lies 0.13 eV above the valence-band top. The energy of so spread a hole depends on the cell. At its one k-point, the perfect crystal's highest filled level lies 0.27 eV below the valence-band top, and the hole gains up to 0.22 eV by exchange with itself."]}, "run_times": {"this_property": ["Our DFT code, r²SCAN DFPT permittivity and Born charges with their ground state (10 atoms, 64 k-points, 432-point k-mesh for the density and further k-points of its own for the field's response): 1.7 min on 16 vCPUs (AMD EPYC).", "Our DFT code, RPA@r²SCAN dielectric matrix at one q-point with its ground state (10 atoms, 9 k-points, 1,172 empty bands, 150 eV screening cutoff): 99 s on 16 vCPUs (AMD EPYC).", "Our DFT code, DD-RSH-CAM single point (10 atoms, 48 k-points): 82 s on 16 vCPUs (AMD EPYC).", "Our DFT code, r²SCAN single point, 2 runs (10 atoms): 8 s (36 k-points) and 19 s (200 k-points) on 4 vCPUs (AMD EPYC 9R45).", "Our DFT code, r²SCAN single point with band energies, 2 runs (10 atoms, 36 k-points): 14 s (bands at 4 k-points) and 42 s (bands at 60 k-points) on 4 vCPUs (Intel Xeon).", "Our DFT code, HSE06 single point (10 atoms, 48 k-points): 87 s on 16 vCPUs (AMD EPYC).", "Our DFT code, r²SCAN single point with band energies (10 atoms, 100 k-points, bands at 4 k-points): 13 s on 4 vCPUs (AMD EPYC).", "Our DFT code, r²SCAN DFPT Γ-point phonons, permittivity and Born charges with their ground state (10 atoms, 64 k-points, 432-point k-mesh for the density and further k-points of its own for the field's response): 2.0 min on 16 vCPUs (AMD EPYC).", "pydefect, finite-size charge corrections, 9 runs: 2 to 3 s each on 4 vCPUs, summing to 19 s.", "Its runs, timed or not, include those on the perfect crystal, and the semilocal search for the defect's structures."]}}